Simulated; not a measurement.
{"formula": "Tl4UPu3Te8", "space_group": "R-3m", "property": "relaxed structure and formation energy", "method": {"name": "r²SCAN+rVV10", "program": "dft", "known_error": "On compounds of Pa to Cm in our tests, with or without rVV10, it missed over 50 measured formation enthalpies by 0.07 to 0.08 eV per atom and 147 volumes by 2.2% on average."}, "notes": ["A learned potential took the relaxation's first steps, and DFT finished it. No distortion of lower symmetry was looked for, except any that an order of spins or orbitals brings, so the crystal may be unstable against one.", "The hull is built from a list of measured and predicted phases of these elements, in the same method. Most of those were relaxed by a learned potential and then loosely by DFT, which in a few left the potential's cell as it was.", "In our tests the cohesive energies of Th to Cm missed by up to 1 eV per atom.", "Without spin–orbit coupling, which lowers free atoms of Tl, Pb, Bi and Po, the cohesive energy is too high.", "The density takes Pu's mass number as 244.", "A label such as Tl1 counts that element's sites, in the structure's order.", "Our list of phases has no other structure of this formula, so none was compared.", "A partly filled 5f shell has several states in r²SCAN, and a calculation can end in one that is up to 0.1 eV per atom above the lowest, with another gap and another ranking of the magnetic orders. In our tests, r²SCAN's volumes for metals with moments on uranium, plutonium or americium ran from 6% too small to 15% too large.", "The moments on uranium and plutonium are the spins alone, without the orbital moment, which opposes the spin and is usually as large or larger. The real moments on uranium and plutonium, and their order, may be quite different, and in many such metals they vanish. With five 5f electrons plutonium's real moment is about 1 μB at most, and with six it is zero, so a larger spin here doesn't mean a larger real moment.", "Uranium and plutonium have no stable isotopes, so this crystal is radioactive.", "r²SCAN+rVV10 can choose the wrong magnetic order, or give one to a crystal that really has none."], "caution": "Some of these results are doubtful; see the notes after them.", "structure": {"cell": {"a": 9.041, "c": 24.111}, "sites": [["Tl", "3a", 0, 0, 0], ["Tl", "9e", 0.5, 0, 0], ["U", "3b", 0, 0, 0.5], ["Pu", "9d", 0.5, 0, 0.5], ["Te", "6c", 0, 0, 0.2395], ["Te", "18h", 0.1662, 0.8338, 0.5732]], "relaxed_in": "r²SCAN+rVV10", "before_relaxation": {"source": "a calculated one from the Alexandria database", "space_group": "R-3m", "cell": {"a": 8.988, "c": 24.497}, "sites": [["Tl", "3a", 0, 0, 0], ["Tl", "9e", 0.5, 0, 0], ["U", "3b", 0, 0, 0.5], ["Pu", "9d", 0.5, 0, 0.5], ["Te", "6c", 0, 0, 0.2381], ["Te", "18h", 0.1639, 0.8361, 0.5712]]}}, "values": {"formation_energy_eV_per_atom": -0.999, "energy_above_hull_meV_per_atom": 0, "cohesive_energy_eV_per_atom": 3.91, "band_gap_eV": 0.08, "density_g_per_cm3": 8.2, "volume_Å3_per_atom": 35.56, "magnetic_order": "antiferromagnetic", "kind_of_order_is_decided_in_this_method": false, "net_moment_μB_per_formula_unit": 0.0, "dimensions_of_bonding": 3, "is_polar": false, "nearest_neighbours_Å": {"U–Te": 3.14, "Pu–Te": 3.15, "Tl–Te": 3.45}, "neighbours": {"Tl1": "6 Te at 3.45 Å [TlTe₆ octahedron, angles 82 to 98°]", "Tl2": "6 Te at 3.45 Å [TlTe₆ octahedron, angles 82 to 98°]", "U": "6 Te at 3.14 Å [UTe₆ octahedron]", "Pu": "6 Te at 3.15 Å [PuTe₆ octahedron]", "Te1": "3 Pu at 3.15 Å and 3 Tl at 3.45 Å", "Te2": "1 U at 3.14 Å, 2 Pu at 3.15 Å and 3 Tl at 3.45 Å"}, "lowest_mixture_of_other_formulas": [{"formula": "TlPuTe2", "space_group": "R-3m", "share_of_atoms": 0.75, "formation_energy_eV_per_atom": -1.043, "structure_is_from": "Alexandria"}, {"formula": "TlUTe2", "space_group": "R-3m", "share_of_atoms": 0.25, "formation_energy_eV_per_atom": -0.839, "structure_is_from": "OQMD"}], "energy_above_that_mixture_meV_per_atom": -7}, "notes_on_the_results": {"notes": ["Through its 6 Te, Tl1 shares edges with 6 Tl and 6 Pu, and corners with 6 U. Through its 6 Te, Tl2 shares edges with 6 Tl, 2 U and 4 Pu, and corners with 6 Pu. Through its 6 Te, U shares edges with 6 Tl and 6 Pu, and corners with 6 Tl. Through its 6 Te, Pu shares edges with 6 Tl, 2 U and 4 Pu, and corners with 6 Tl.", "The formation energy is relative to hcp Tl, α-U, distorted δ-Pu (not its usual form, antiferromagnetic in r²SCAN+rVV10, unlike the real metal) and trigonal Te.", "The magnetic order is undecided, since the lowest states are too close to rank with confidence.", "Whether the band gap is direct is left open, since the calculated cell, of 32 atoms, is nearly 8 copies of a smaller one, whose bands it folds together. The calculation leaves out spin–orbit coupling, which may narrow or close its gap. In our tests on 202 insulators with thallium, it took 0.15 eV off the gap in the median, and up to 1.0.", "Its bands and formation energy have no values with spin–orbit coupling, since the further runs for that didn't find the crystal's gap again, even without the coupling. In r²SCAN+rVV10 their gaps are none with it and 0.19 eV without it, on their own k-mesh.", "In r²SCAN+rVV10, a gap as narrow as this crystal's is often half the real one, or less."]}, "run_times": {"relaxation_and_ground_state": ["The learned potential PET-OMat, first guess at the structure, which DFT may not use (16 atoms): 7 s on 4 vCPUs (AMD EPYC).", "r²SCAN+rVV10 single point (16 atoms, 16 k-points, spin-polarised): 3.8 min on 4 vCPUs (Intel Xeon).", "r²SCAN+rVV10 single point, 8 runs (spin-polarised, light settings): from 1.8 min (16 atoms, 4×4×4 k-mesh) to 14 min (64 atoms, 16 k-points) on 16 vCPUs (Intel Xeon), summing to 49 min.", "r²SCAN+rVV10 relaxation, 3 runs (16 atoms, spin-polarised): from 9.8 min (432 k-points, 2 steps) to 13 min (8×8×8 k-mesh, 2 steps) on 16 vCPUs (Intel Xeon), summing to 35 min.", "r²SCAN+rVV10 relaxation (32 atoms, 256 k-points, spin-polarised, 2 steps): 64 min on 32 vCPUs (Intel Xeon).", "r²SCAN+rVV10 relaxation, with its SCF unconverged (32 atoms, 256 k-points, spin-polarised): 51 min on 16 vCPUs (Intel Xeon).", "r²SCAN+rVV10 single point with band energies, 5 runs (32 atoms, 256 k-points, spin-polarised): from 10 min to 56 min (both of those: bands at 46 k-points) on 32 vCPUs, summing to 2.9 h.", "r²SCAN+rVV10 single point with band energies (32 atoms, 32 k-points, bands at 10 k-points, spin-polarised): 24 min on 16 vCPUs (Intel Xeon).", "r²SCAN+rVV10+SOC single point with band energies (32 atoms, 32 k-points, bands at 10 k-points): 1.7 h on 16 vCPUs (Intel Xeon).", "Together these used 196 vCPU-hours."]}}